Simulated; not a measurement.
{"material": "amorphous SiO₂/largely crystalline HfO₂ with an oxide layer of 50% Hg and 50% La", "family": "dipole layers between amorphous silica and largely crystalline hafnia", "design": {"dopant": "La", "codopant": "Hg", "share": 50}, "added_cations_1e14_per_cm2": {"Hg": 3.63, "La": 3.63}, "method": "Learned potentials made this structure. NEP89 quenched the two films, and PET-MAD relaxed them, and then, with every mass set to 25 u, melted the middle of the stack at 5000 K, held it at 3200 K for 4.5 ps, cooled it to 1400 K in 9 ps and then to 100 K, and relaxed it. r²SCAN at 500 eV (PAW, Γ point, dipole correction) then relaxed it for up to 12 steps, towards 0.12 eV/Å. Atoms tagged 0 stayed where the potentials put them, and those tagged 2 moved as one body. The undoped stacks' and crystalline oxides' values were calculated beforehand in the DFT code, with the same PAW files. A threshold shift is the vacuum step of a blank, which is the same stack with a layer of HfO₂, less this stack's.", "check_against_measurements": "This method missed its check: for six elements, differences between mean shifts were 0.32 V off, where 0.25 was allowed and predicting no change gives 0.44. That supports a large change's direction, and not its size. The other quantities are unchecked. No measured shift was compared for Hg.", "limits": "There is no silicon channel, gate metal or fixed charge, and the layer was put at the interface by hand. The potentials have no explicit long-range electrostatics. PET-MAD's energies favour large dipoles more than r²SCAN's do, so it probably exaggerates differences between layers. The slab's free faces can set its gap. The melt's height is fixed by an assumed volume for each oxide, which the added thickness mostly repeats.", "note": "This is one small glass. Its step scatters from glass to glass by 0.6 to 1.2 V, depending on the layer, so only the mean of many is a prediction. A state's shares are as the DFT code divides it among the atoms, and another division would give other shares.", "zero_of_the_shifts": "The blank only adds HfO₂ to HfO₂, which should shift nothing, yet its vacuum step lies 0.26 ± 0.05 V from that of the stack with no layer, for an unknown cause. So the zero of these shifts is unsure by about that much, and those from the blank were mostly more negative than the measured ones.", "r2SCAN": {"vacuum_step_hafnia_less_silica_eV": -0.844, "slab_gap_eV": 1.481, "highest_filled_state_shares": {"O": 0.95, "Si": 0.0, "Hf": 0.03, "Hg": 0.0, "La": 0.02}, "lowest_empty_state_shares": {"O": 0.45, "Si": 0.01, "Hf": 0.04, "Hg": 0.49, "La": 0.01}, "threshold_shift_V": -0.618, "largest_force_left_eV_per_angstrom": 1.269, "dopants": {"Hg": {"effective_coordination_number": 2.27, "oxygen_bond_angstrom": 2.059, "share_of_its_oxygens_on_Si": 0.33, "share_of_its_oxygens_on_Hf": 0.56}, "La": {"effective_coordination_number": 4.96, "oxygen_bond_angstrom": 2.388, "share_of_its_oxygens_on_Si": 0.35, "share_of_its_oxygens_on_Hf": 0.59}}, "Si_O_Si_bridges": 42, "oxygens_on_one_Si": 12, "O_O_bonds": 0}, "structure_from_the_learned_potentials": {"cell_angstrom": [10.5, 10.5, 29.0], "elements": "O Si O O O O O O O O O O O Si Si Si O O Si Si O O O O Si Si O Si Si O Si O Si O O O O Si O Si Si O O O Si O O O O O Si O O O O O O O Si O Si O Si O O Si Si Si Si O O O Hf O O Hf Hf O O O O O O O O O O O O Hf O O O Hf O Hf O O O O O O Hf O Hf O O Hf Hf Hf O O Hf O O O Hf Hf O O O O Hf O Hf Hf O Hf O Hf O Hf O O Hf Hf O O O Hf O O O Hf O Hg O O Hg O Hg O O La O O O La La Hg La O", "tags": "011001110001000011001101111100011001001110000010100101100001111000110011111211222221112122211112112122211122112122221122112121221122211222111212111111111111111111", "positions_angstrom": [[9.02, 7.674, 5.94], [9.356, 7.292, 11.294], [2.812, 7.448, 10.662], [6.569, 7.898, 8.549], [5.704, 0.952, 7.591], [2.193, 8.939, 12.57], [8.23, 6.08, 11.503], [2.754, 1.626, 9.681], [7.184, 9.766, 6.002], [5.627, 4.313, 5.374], [6.888, 3.154, 7.258], [0.25, 4.969, 12.36], [9.786, 10.264, 5.899], [10.114, 6.482, 6.278], [3.222, 9.884, 6.22], [6.782, 3.162, 5.63], [9.892, 7.812, 12.697], [0.073, 6.482, 19.771], [4.653, 4.762, 6.639], [9.652, 3.538, 5.914], [5.811, 6.051, 10.311], [0.193, 7.042, 10.303], [3.261, 10.345, 7.772], [5.848, 2.724, 9.604], [6.684, 5.583, 11.622], [1.703, 6.696, 9.741], [1.85, 9.768, 9.977], [8.863, 4.893, 16.727], [9.175, 4.836, 8.536], [6.327, 1.685, 5.139], [5.993, 0.391, 6.067], [6.738, 10.128, 9.878], [2.828, 9.028, 11.078], [0.166, 2.249, 5.773], [3.303, 5.57, 6.215], [9.755, 4.552, 15.485], [5.41, 5.811, 7.605], [2.508, 6.942, 6.632], [2.59, 1.225, 12.504], [5.548, 2.795, 11.182], [7.646, 8.94, 9.231], [2.224, 7.022, 8.224], [3.272, 8.268, 6.139], [9.987, 6.098, 7.87], [8.67, 9.215, 6.43], [1.891, 0.118, 5.598], [8.51, 8.378, 10.444], [4.352, 3.371, 7.476], [5.789, 1.279, 11.727], [10.084, 5.055, 5.467], [0.534, 0.724, 6.302], [9.81, 4.286, 9.913], [1.067, 7.062, 5.92], [1.187, 2.906, 11.28], [6.522, 3.945, 11.771], [8.748, 9.251, 8.052], [8.274, 3.358, 5.058], [9.363, 3.619, 7.497], [5.638, 2.512, 8.064], [3.975, 3.161, 11.402], [5.825, 10.2, 11.245], [4.288, 9.715, 10.93], [0.59, 4.384, 10.914], [4.597, 10.316, 5.499], [0.81, 0.624, 7.931], [6.348, 6.304, 8.805], [2.657, 2.206, 11.219], [5.161, 6.082, 14.305], [2.168, 0.381, 8.821], [7.698, 5.417, 8.8], [6.389, 9.235, 12.36], [1.795, 5.105, 10.057], [0.45, 2.603, 18.407], [3.634, 6.598, 14.294], [2.13, 3.847, 18.36], [2.105, 0.892, 23.509], [1.864, 5.39, 19.751], [7.276, 4.788, 16.508], [3.854, 7.29, 23.941], [3.854, 10.097, 23.882], [7.353, 10.099, 23.889], [7.356, 2.041, 23.94], [3.855, 4.848, 23.887], [7.443, 8.787, 20.353], [5.936, 6.979, 15.4], [9.031, 6.415, 17.36], [9.094, 4.895, 21.933], [5.855, 8.475, 18.097], [9.103, 7.616, 22.126], [9.104, 0.894, 23.512], [5.603, 10.143, 21.928], [7.073, 0.562, 19.385], [0.713, 7.818, 15.656], [6.756, 6.96, 17.221], [0.39, 9.275, 20.306], [2.105, 6.142, 23.514], [4.012, 3.465, 20.285], [1.799, 9.164, 17.912], [9.093, 10.143, 21.927], [9.452, 9.183, 18.03], [7.352, 4.85, 23.895], [5.603, 4.894, 21.932], [5.606, 0.893, 23.513], [5.146, 5.724, 17.742], [5.4, 5.049, 19.629], [3.817, 8.85, 20.333], [3.854, 2.038, 23.939], [0.355, 3.479, 22.414], [0.344, 7.69, 17.547], [2.251, 9.949, 19.663], [2.102, 4.89, 21.931], [1.784, 6.352, 17.926], [3.856, 8.728, 22.41], [2.105, 2.364, 22.122], [5.605, 7.615, 22.128], [2.102, 10.139, 21.926], [5.618, 9.588, 19.637], [7.589, 2.35, 18.799], [0.352, 10.098, 23.879], [0.355, 7.29, 23.939], [0.317, 1.997, 16.567], [9.202, 3.984, 18.142], [0.355, 8.727, 22.409], [5.832, 1.577, 14.934], [7.354, 3.484, 22.416], [9.002, 9.96, 19.779], [7.356, 7.292, 23.942], [3.855, 3.479, 22.413], [9.458, 1.365, 19.09], [3.711, 2.366, 18.649], [0.356, 2.039, 23.938], [9.103, 6.144, 23.517], [5.607, 2.366, 22.127], [7.602, 2.071, 16.826], [9.002, 5.285, 19.857], [5.606, 6.143, 23.517], [9.105, 2.367, 22.125], [0.353, 4.848, 23.884], [7.799, 8.725, 16.025], [5.885, 3.139, 16.133], [4.217, 0.453, 18.947], [2.104, 7.613, 22.124], [3.937, 2.831, 16.699], [7.354, 8.733, 22.413], [5.97, 6.221, 12.906], [2.642, 9.964, 15.915], [1.864, 1.375, 19.166], [7.498, 3.696, 20.319], [4.039, 1.057, 14.094], [1.901, 4.503, 14.656], [7.083, 8.945, 14.191], [3.722, 6.021, 19.999], [7.216, 6.092, 19.342], [1.325, 6.703, 13.659], [5.136, 4.535, 14.849], [0.271, 3.858, 20.244], [5.734, 3.15, 18.411], [0.384, 3.047, 14.207], [3.115, 5.169, 16.392], [0.614, 10.061, 13.254], [8.979, 0.248, 16.198], [9.79, 0.773, 14.11]]}, "structure_after_r2SCAN": {"cell_angstrom": [10.5, 10.5, 29.0], "elements": "O Si O O O O O O O O O O O Si Si Si O O Si Si O O O O Si Si O Si Si O Si O Si O O O O Si O Si Si O O O Si O O O O O Si O O O O O O O Si O Si O Si O O Si Si Si Si O O O Hf O O Hf Hf O O O O O O O O O O O O Hf O O O Hf O Hf O O O O O O Hf O Hf O O Hf Hf Hf O O Hf O O O Hf Hf O O O O Hf O Hf Hf O Hf O Hf O Hf O O Hf Hf O O O Hf O O O Hf O Hg O O Hg O Hg O O La O O O La La Hg La O", "tags": "011001110001000011001101111100011001001110000010100101100001111000110011111211222221112122211112112122211122112122221122112121221122211222111212111111111111111111", "positions_angstrom": [[9.02, 7.674, 5.94], [9.398, 7.317, 11.271], [2.829, 7.47, 10.677], [6.569, 7.898, 8.549], [5.704, 0.952, 7.591], [2.206, 9.064, 12.529], [8.333, 6.056, 11.449], [2.776, 1.605, 9.718], [7.184, 9.766, 6.002], [5.627, 4.313, 5.374], [6.888, 3.154, 7.258], [0.371, 5.036, 12.326], [9.786, 10.264, 5.899], [10.114, 6.482, 6.278], [3.222, 9.884, 6.22], [6.782, 3.162, 5.63], [9.926, 7.875, 12.667], [0.252, 6.727, 19.573], [4.653, 4.762, 6.639], [9.652, 3.538, 5.914], [5.84, 6.052, 10.321], [0.227, 7.071, 10.284], [3.261, 10.345, 7.772], [5.901, 2.76, 9.589], [6.78, 5.602, 11.589], [1.732, 6.713, 9.735], [1.805, 9.763, 9.956], [9.038, 5.035, 16.604], [9.175, 4.836, 8.536], [6.327, 1.685, 5.139], [5.993, 0.391, 6.067], [6.76, 10.153, 9.854], [2.829, 9.062, 11.032], [0.166, 2.249, 5.773], [3.303, 5.57, 6.215], [9.761, 4.438, 15.341], [5.41, 5.811, 7.605], [2.508, 6.942, 6.632], [2.67, 1.406, 12.619], [5.604, 2.842, 11.152], [7.648, 8.94, 9.221], [2.224, 7.022, 8.224], [3.272, 8.268, 6.139], [9.987, 6.098, 7.87], [8.67, 9.215, 6.43], [1.891, 0.118, 5.598], [8.503, 8.383, 10.449], [4.352, 3.371, 7.476], [5.816, 1.314, 11.692], [10.084, 5.055, 5.467], [0.534, 0.724, 6.302], [9.842, 4.291, 9.908], [1.067, 7.062, 5.92], [1.231, 2.932, 11.274], [6.585, 3.968, 11.77], [8.748, 9.251, 8.052], [8.274, 3.358, 5.058], [9.363, 3.619, 7.497], [5.638, 2.512, 8.064], [4.028, 3.223, 11.362], [5.8, 10.234, 11.174], [4.253, 9.811, 10.814], [0.637, 4.415, 10.878], [4.597, 10.316, 5.499], [0.81, 0.624, 7.931], [6.348, 6.304, 8.805], [2.714, 2.264, 11.215], [5.265, 6.187, 14.204], [2.168, 0.381, 8.821], [7.698, 5.417, 8.8], [6.225, 9.221, 12.308], [1.838, 5.119, 10.02], [0.685, 2.82, 18.357], [3.734, 6.661, 14.077], [2.326, 4.094, 18.275], [2.335, 1.141, 23.435], [2.111, 5.633, 19.672], [7.438, 5.009, 16.458], [4.084, 7.54, 23.867], [4.084, 10.347, 23.807], [7.582, 10.349, 23.815], [7.585, 2.29, 23.866], [4.084, 5.098, 23.812], [7.672, 9.037, 20.276], [5.916, 7.114, 15.354], [9.36, 6.59, 17.049], [9.324, 5.144, 21.859], [6.103, 8.675, 18.023], [9.333, 7.866, 22.051], [9.333, 1.144, 23.437], [5.832, 10.392, 21.854], [7.307, 0.767, 19.222], [0.944, 8.401, 15.653], [6.916, 7.123, 17.113], [0.598, 9.487, 20.22], [2.334, 6.392, 23.44], [4.225, 3.724, 20.203], [1.971, 9.401, 17.947], [9.323, 10.393, 21.853], [9.571, 9.392, 17.942], [7.582, 5.1, 23.821], [5.833, 5.144, 21.858], [5.835, 1.142, 23.439], [5.327, 5.884, 17.678], [5.616, 5.281, 19.583], [4.051, 9.075, 20.258], [4.084, 2.288, 23.865], [0.585, 3.728, 22.339], [0.51, 7.91, 17.614], [2.497, 10.211, 19.665], [2.332, 5.14, 21.857], [2.019, 6.61, 17.828], [4.086, 8.978, 22.336], [2.335, 2.613, 22.048], [5.834, 7.865, 22.054], [2.331, 10.388, 21.852], [5.842, 9.797, 19.56], [7.81, 2.581, 18.731], [0.582, 10.348, 23.805], [0.585, 7.54, 23.865], [0.771, 1.93, 16.495], [9.424, 4.183, 18.034], [0.585, 8.977, 22.335], [5.9, 1.62, 15.035], [7.584, 3.733, 22.342], [9.223, 10.208, 19.728], [7.586, 7.542, 23.868], [4.085, 3.729, 22.339], [9.685, 1.614, 19.024], [3.925, 2.593, 18.606], [0.586, 2.289, 23.864], [9.333, 6.394, 23.442], [5.836, 2.616, 22.053], [7.78, 2.306, 16.74], [9.227, 5.473, 19.805], [5.835, 6.393, 23.443], [9.334, 2.617, 22.051], [0.583, 5.098, 23.81], [7.916, 8.715, 15.836], [6.054, 3.346, 16.128], [4.43, 0.701, 18.933], [2.334, 7.862, 22.05], [4.108, 3.048, 16.651], [7.584, 8.982, 22.339], [6.169, 6.324, 12.875], [1.676, 10.389, 15.986], [2.071, 1.643, 19.149], [7.719, 3.928, 20.233], [4.254, 1.485, 13.928], [1.872, 4.786, 14.732], [7.136, 8.942, 14.022], [3.948, 6.263, 19.923], [7.487, 6.293, 19.157], [1.422, 6.816, 13.632], [5.293, 4.639, 14.752], [0.488, 4.091, 20.137], [5.946, 3.354, 18.336], [0.576, 3.146, 14.098], [3.347, 5.407, 16.356], [0.577, 10.15, 13.144], [8.774, 0.292, 16.116], [9.835, 0.867, 14.109]]}, "run_times": ["melt and quench of 2 cells with the learned potential PET-MAD, 64 runs (162 atoms): 2,483 to 5,645 s each on 4 vCPUs (AMD EPYC, Intel Xeon).", "r²SCAN relaxation, 117 runs (162 atoms): 129 to 1,489 s each on 16 vCPUs (AMD EPYC, Intel Xeon).", "HSE06 single point, 3 runs (162 atoms): 426 to 849 s each on 16 vCPUs (AMD EPYC, Intel Xeon)."]}